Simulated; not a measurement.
{"formula": "ZnMn2O4", "space_group": "I4_1/amd", "property": "infrared spectrum", "method": {"name": "r²SCAN+U (U = 1.7 eV on Mn), from the harmonic vibrations at Γ and the Born charges, with those charges from Berry phases, and with the electronic permittivity in HSE06", "program": "dft", "known_error": "In our tests of r²SCAN on 200 measured infrared and Raman lines of 41 crystals, half of the frequencies were within 1.6% and nine in ten within 7%, soft ones worst, but no intensity was compared with a measurement; none of those tests was on a magnet."}, "notes": ["In our tests HSE06's electronic permittivity was 5% below the measured one in MnO, and 7 to 25% below PBEsol+U's in four oxides.", "By symmetry, the optical modes are 2A1g + 3B1g + B2g + 4Eg, seen in Raman spectra alone; 4A2u + 6Eu, seen in infrared spectra alone; and 2A1u + A2g + 2B1u + 4B2u, seen in neither.", "The magnetic order has less symmetry than the atoms, and the modes are averaged over its domains, so any splitting that it causes is left out.", "The lines are at their harmonic, transverse frequencies. Stability away from Γ wasn't calculated. Intensities are areas, averaged over directions and for a mole of the formula as it's written. A relative one has the largest as 100, and is null where symmetry forbids the line. Brackets give the direction of the field that is absorbed. Only the main shares of the kinetic energy are given. A line with no motion named may still stretch bonds.", "The remaining notes are on the crystal's structure and ground state.", "In our tests on oxides, the gap in r²SCAN with a U missed measured ones by 0.5 eV on average, and was about as often too wide as too narrow.", "r²SCAN+U can choose the wrong magnetic order, or give one to a crystal that really has none."], "caution": "The crystal's structure or ground state is in some doubt; see the notes after the results.", "structure": {"origin_choice": 2, "cell": {"a": 5.721, "c": 9.265}, "sites": [["Zn", "4a", 0, 0.75, 0.125], ["Mn", "8d", 0, 0, 0.5], ["O", "16h", 0, 0.0237, 0.2546]], "relaxed_in": "r²SCAN+U (U = 1.7 eV on Mn)", "starting_structure": "a measured one from the Crystallography Open Database"}, "values": {"infrared_active_lines": 10, "strongest_line_cm-1": 505, "its_intensity_km_per_mol": 2635, "total_intensity_km_per_mol": 4568, "highest_polar_longitudinal_frequency_cm-1": 727, "lines": [{"frequency_cm-1": 128, "symmetry": "Eu (⊥ c)", "relative_intensity": 0, "raman_active": false, "kinetic_energy": "Mn 71%, O 17%"}, {"frequency_cm-1": 164, "symmetry": "Eu (⊥ c)", "relative_intensity": 2, "raman_active": false, "kinetic_energy": "Mn 57%, Zn 34%"}, {"frequency_cm-1": 169, "symmetry": "B1g", "relative_intensity": null, "raman_active": true, "kinetic_energy": "Zn 86%"}, {"frequency_cm-1": 170, "symmetry": "Eg", "relative_intensity": null, "raman_active": true, "kinetic_energy": "Zn 92%"}, {"frequency_cm-1": 178, "symmetry": "A2u (∥ c)", "relative_intensity": 0, "raman_active": false, "kinetic_energy": "Zn 57%, Mn 40%"}, {"frequency_cm-1": 213, "symmetry": "B2u", "relative_intensity": null, "raman_active": false, "kinetic_energy": "Mn 97%"}, {"frequency_cm-1": 222, "symmetry": "B1u", "relative_intensity": null, "raman_active": false, "kinetic_energy": "Mn 82%, O 18%"}, {"frequency_cm-1": 257, "symmetry": "Eu (⊥ c)", "relative_intensity": 6, "raman_active": false, "kinetic_energy": "Mn 47%, O 37%, Zn 16%"}, {"frequency_cm-1": 279, "symmetry": "A1u", "relative_intensity": null, "raman_active": false, "kinetic_energy": "Mn 91%"}, {"frequency_cm-1": 292, "symmetry": "A2u (∥ c)", "relative_intensity": 31, "raman_active": false, "kinetic_energy": "O 72%, Mn 24%", "motion": "stretches Mn–O"}, {"frequency_cm-1": 300, "symmetry": "Eg", "relative_intensity": null, "raman_active": true, "kinetic_energy": "O 96%", "motion": "stretches Mn–O"}, {"frequency_cm-1": 318, "symmetry": "A1g", "relative_intensity": null, "raman_active": true, "kinetic_energy": "O 100%", "motion": "stretches Mn–O"}, {"frequency_cm-1": 363, "symmetry": "B1g", "relative_intensity": null, "raman_active": true, "kinetic_energy": "O 87%"}, {"frequency_cm-1": 366, "symmetry": "Eu (⊥ c)", "relative_intensity": 2, "raman_active": false, "kinetic_energy": "O 71%, Mn 18%"}, {"frequency_cm-1": 374, "symmetry": "A2g", "relative_intensity": null, "raman_active": false, "kinetic_energy": "O 100%", "motion": "stretches Mn–O"}, {"frequency_cm-1": 384, "symmetry": "A2u (∥ c)", "relative_intensity": 4, "raman_active": false, "kinetic_energy": "Mn 71%, O 18%"}, {"frequency_cm-1": 389, "symmetry": "B2g", "relative_intensity": null, "raman_active": true, "kinetic_energy": "O 100%", "motion": "stretches Mn–O"}, {"frequency_cm-1": 390, "symmetry": "B2u", "relative_intensity": null, "raman_active": false, "kinetic_energy": "Mn 52%, O 48%"}, {"frequency_cm-1": 459, "symmetry": "B2u", "relative_intensity": null, "raman_active": false, "kinetic_energy": "O 61%, Mn 39%"}, {"frequency_cm-1": 478, "symmetry": "Eg", "relative_intensity": null, "raman_active": true, "kinetic_energy": "O 96%", "motion": "stretches Zn–O and Mn–O"}, {"frequency_cm-1": 479, "symmetry": "B1u", "relative_intensity": null, "raman_active": false, "kinetic_energy": "O 82%, Mn 18%", "motion": "stretches Mn–O"}, {"frequency_cm-1": 505, "symmetry": "Eu (⊥ c)", "relative_intensity": 100, "raman_active": false, "kinetic_energy": "O 67%, Mn 33%", "motion": "stretches Mn–O"}, {"frequency_cm-1": 530, "symmetry": "A1u", "relative_intensity": null, "raman_active": false, "kinetic_energy": "O 91%", "motion": "stretches Mn–O"}, {"frequency_cm-1": 582, "symmetry": "Eg", "relative_intensity": null, "raman_active": true, "kinetic_energy": "O 100%", "motion": "stretches Mn–O"}, {"frequency_cm-1": 602, "symmetry": "A2u (∥ c)", "relative_intensity": 2, "raman_active": false, "kinetic_energy": "O 80%, Mn 20%", "motion": "stretches Mn–O"}, {"frequency_cm-1": 615, "symmetry": "Eu (⊥ c)", "relative_intensity": 25, "raman_active": false, "kinetic_energy": "O 72%, Mn 28%", "motion": "stretches Mn–O"}, {"frequency_cm-1": 625, "symmetry": "B1g", "relative_intensity": null, "raman_active": true, "kinetic_energy": "O 99%"}, {"frequency_cm-1": 659, "symmetry": "B2u", "relative_intensity": null, "raman_active": false, "kinetic_energy": "O 88%", "motion": "stretches Mn–O and Zn–O"}, {"frequency_cm-1": 670, "symmetry": "A1g", "relative_intensity": null, "raman_active": true, "kinetic_energy": "O 100%", "motion": "stretches Zn–O and Mn–O"}]}, "measured": ["The measured highest Raman-active phonon that isn't an LO mode is 679 cm⁻¹, at room temperature, by Raman scattering, on grains segregated in a Mn-doped ZnO ceramic (Almeida Lage et al., arXiv:2009.14778, 2020).", "A measured frequency includes anharmonicity, which a harmonic one leaves out, and a mode that the measurement doesn't see can lie higher."], "ground_state": {"method": "r²SCAN+U", "program": "dft", "energy_above_hull_meV_per_atom": 0, "magnetic_order": "antiferromagnetic"}, "notes_on_the_results": {"notes": ["The Born charges, as means over directions and each element's atoms, are 2.36 for Zn, 2.98 for Mn and −2.08 for O.", "The remaining notes are on the crystal's structure and ground state.", "In its magnetic order, a distortion strains the crystal by up to 0.4%, which is averaged out in the structure that is given."]}, "run_times": {"this_property": ["r²SCAN+U finite-difference Γ-point phonons with their ground state (14 atoms, 5×5×5 k-mesh, spin-polarised): 6.0 min on 16 vCPUs (AMD EPYC).", "r²SCAN+U single point with Berry-phase polarisation (14 atoms, 5×5×5 k-mesh, spin-polarised): 1.8 min on 4 vCPUs (AMD EPYC).", "r²SCAN+U single point with Berry-phase polarisation, 11 runs (14 atoms, 5×5×5 k-mesh, spin-polarised): 43 to 64 s each on 16 vCPUs (AMD EPYC), summing to 9.9 min.", "HSE06 single point (14 atoms, 3×3×3 k-mesh, spin-polarised): 43 s on 16 vCPUs (AMD EPYC).", "HSE06 DFPT permittivity and Born charges with their ground state (14 atoms, 3×3×3 k-mesh, spin-polarised): 4.3 min on 16 vCPUs (AMD EPYC).", "Together these used 5.7 vCPU-hours."]}}